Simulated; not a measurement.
{"formula": "RbLiCrO4", "space_group": "P31c", "property": "Seebeck coefficient against doping and temperature", "of": {"carriers": "electrons"}, "method": {"name": "Boltzmann equation at a constant relaxation time, on r²SCAN's bands with spin–orbit coupling", "program": "The DFT code and BoltzTraP2 26.3.1", "known_error": "In our only tests with gaps over 1 eV in r²SCAN, on three oxides and TiCoSb, whose gaps reach 2.2 eV, it fell short of all 14 measured coefficients, typically by a third. Our checks add no k-points between the lines that a note describes, so a value can occasionally be off by several times what they show, above all where many bands cross near an edge, as in a supercell."}, "notes": ["Each mass is that of one parabolic band with as many electrons and the same conductivity or Seebeck coefficient.", "The values without an axis are for grains of all orientations side by side.", "While one sign of carrier conducts, the coefficient depends on how the relaxation time changes with energy, and not on its length. The second set of values has scattering in proportion to the density of states, which in doped crystals missed measurements by more, nearly always falling short, and sometimes had the wrong sign.", "Doping only moves the Fermi level in the static crystal's bands, which is crude at 10²¹ per cm³. Phonon drag and polarons are left out, and whether the crystal can be so doped or so heated isn't calculated.", "The remaining notes are on the crystal's structure and ground state.", "In a chromate or an alkali metal's vanadate, the gap in r²SCAN can be too wide, as four were by 15 to 23% in our tests."], "caution": "Some of these results are doubtful; see the notes after them.", "values": {"net_doping_per_cm3": [1e+18, 1e+19, 1e+20, 1e+21], "seebeck_coefficient_microvolt_per_K": {"300 K": [-811, -612, -414, -214], "600 K": [-853, -654, -456, -256], "900 K": [-874, -676, -477, -277]}, "seebeck_coefficient_with_scattering_by_density_of_states_microvolt_per_K": {"300 K": [-802, -603, -405, -205], "600 K": [-841, -643, -444, -244], "900 K": [-865, -666, -468, -268]}, "seebeck_coefficient_by_axis_microvolt_per_K": {"a": {"300 K": [-800, -601, -403, -209], "600 K": [-870, -672, -474, -276], "900 K": [-892, -694, -496, -296]}, "c": {"300 K": [-813, -614, -416, -214], "600 K": [-850, -651, -452, -252], "900 K": [-870, -672, -473, -273]}}, "conductivity_over_relaxation_time_1e18_per_ohm_m_s": {"300 K": [0.0025, 0.025, 0.25, 2.4], "600 K": [0.0016, 0.016, 0.16, 1.5], "900 K": [0.0011, 0.011, 0.11, 1.1]}, "conductivity_over_relaxation_time_by_axis_1e18_per_ohm_m_s": {"a": {"300 K": [0.00057, 0.0057, 0.057, 0.52], "600 K": [0.00038, 0.0038, 0.038, 0.37], "900 K": [0.00029, 0.0029, 0.029, 0.29]}, "c": {"300 K": [0.0063, 0.063, 0.62, 6.0], "600 K": [0.004, 0.04, 0.4, 3.8], "900 K": [0.0028, 0.028, 0.27, 2.6]}}, "fermi_level_above_the_conduction_band_bottom_eV": {"300 K": [-0.2, -0.14, -0.08, -0.01], "600 K": [-0.44, -0.32, -0.2, -0.08], "900 K": [-0.69, -0.51, -0.34, -0.15]}, "conductivity_mass_in_electron_masses": {"300 K": [11, 11, 11, 12], "600 K": [18, 18, 18, 19], "900 K": [25, 25, 25, 26]}, "seebeck_mass_in_electron_masses": {"300 K": [12, 12, 12, 11], "600 K": [8.1, 8.1, 8.0, 7.7], "900 K": [6.3, 6.3, 6.3, 6.1]}, "highest_power_factor_over_relaxation_time_1e10_W_per_m_K2_s": {"300 K": 11, "600 K": 9.9, "900 K": 8.2}, "doping_at_that_power_factor_per_cm3": {"300 K": 1e+21, "600 K": 1e+21, "900 K": 1e+21}, "seebeck_coefficient_at_that_power_factor_microvolt_per_K": {"300 K": -214, "600 K": -256, "900 K": -277}, "gap_of_these_bands_eV": 3.26}, "structure": {"cell": {"a": 5.365, "c": 9.187}, "sites": [["Rb", "2a", 0, 0, 0], ["Li", "2b", "1/3", "2/3", 0.1849], ["Cr", "2b", "1/3", "2/3", 0.7966], ["O", "2b", "1/3", "2/3", 0.9753], ["O", "6c", 0.0371, 0.3841, 0.7397]], "relaxed_in": "r²SCAN", "starting_structure": "a calculated one from the Materials Project"}, "ground_state": {"method": "r²SCAN", "program": "dft", "energy_above_hull_meV_per_atom": 0, "magnetic_order": "none"}, "notes_on_the_results": {"notes": ["The electrons are so heavy that they may hop rather than move in bands, which the calculation assumes.", "The bands have a gap of 3.26 eV, against a gap of 3.27 eV without spin–orbit coupling.", "Within 0.3 eV of their bottom, the conduction bands have minima at M (one valley), at Γ (one valley, 0.06 eV higher), at L (3 valleys, 0.09 eV higher), at M (one valley, 0.15 eV higher) and further off at other points. Valleys with a barrier of under 15 meV between them count as one. Where two bands cross, the interpolation can make the crossing look like a valley.", "The sums count the calculated bands' states within 1.2 eV of the band edges, with BoltzTraP2's limit on the Fermi function's argument (fd._FD_XMAX) set to 60. For the second set, our script finds the mean squared velocity at each energy in bins of 0.005 meV, on up to eight randomly shifted k-meshes.", "BoltzTraP2 interpolated the bands from 239 k-points that symmetry leaves distinct, and misses further points near the edges by about 1 meV. The crystal's lattice planes lie up to 9.2 Å apart, so each k-point near a band edge was put on a line of 16 across the zone, at right angles to those planes. As a check, the sums were repeated with lines of half as many, and with a Fourier series that is smoother from one line to the next, each time with other random shifts. That changes the given tables of Seebeck coefficients and conductivities by 3% or less, with a coefficient's size taken as at least 86 μV/K and at most 500.", "The highest power factor is sought among the dopings of 10¹⁷ to 10²¹ per cm³ that give the coefficient the carriers' own sign, and leave the Fermi level within 0.5 eV of the gap. At 300, 600 and 900 K it is still rising at one of those limits."]}, "run_times": {"this_property": ["r²SCAN+SOC single point with band energies, 2 runs (14 atoms, 48 k-points): 17 s (bands at 28 k-points) and 23 s (bands at 80 k-points) on 16 vCPUs (AMD EPYC).", "r²SCAN+SOC single point with band energies (14 atoms, 48 k-points, bands at 173 k-points): 69 s on 16 vCPUs (Intel Xeon).", "BoltzTraP2, band interpolation and Boltzmann transport, 3 runs (14 atoms, 20 bands): from 64 s to 73 s (both of those: 239 irreducible k-points) on 4 vCPUs (AMD EPYC), summing to 3.5 min.", "BoltzTraP2, band interpolation and search for valleys (14 atoms, 20 bands, 72 irreducible k-points): 2 s on 4 vCPUs (AMD EPYC).", "Together these used 43 vCPU-minutes."]}}